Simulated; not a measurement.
{"formula": "La2Mn2Si2N", "space_group": "C2/m", "property": "Bader charges", "method": {"name": "r²SCAN, with Bader's analysis of the density", "program": "our DFT code", "known_error": "In our tests on over 100 crystals, our DFT code's and VASP's mean charges of an element differed by 0.01 e in the median, and by about 0.3 e at most, in perchlorates, where our DFT code's match a calculation with all the electrons."}, "notes": ["A Bader charge is not an oxidation state: in a salt it's usually smaller, and in an alloy it also counts how the atoms share the space.", "Our own script averages the atoms' charges, and gives any maximum of the density on a bond between two like atoms of a non-metal or metalloid to those atoms.", "Electrons between the atoms, as in an electride, count as an atom's unless the density has a maximum there.", "The remaining notes are on the crystal's structure and ground state.", "r²SCAN can give a metal moments that are too large, or that the real one lacks, and can choose the wrong order."], "structure": {"cell": {"a": 11.27, "b": 4.085, "c": 7.304, "beta": 128.61}, "sites": [["La", "4i", 0.4382, 0, 0.7142], ["Mn", "4i", 0.1984, 0, 0.078], ["Si", "4i", 0.1458, 0, 0.6878], ["N", "2a", 0, 0, 0]], "relaxed_in": "r²SCAN", "starting_structure": "a calculated one from the Alexandria database"}, "values": {"mean_charges_e": {"La": 1.52, "Mn": 0.56, "Si": -1.24, "N": -1.68}, "mean_basin_volumes_Å3": {"La": 21.5, "Mn": 13.4, "Si": 23.9, "N": 13.8}}, "ground_state": {"method": "r²SCAN", "program": "our DFT code", "energy_above_hull_meV_per_atom": 35, "magnetic_order": "antiferromagnetic"}, "run_times": {"this_property": ["Our DFT code, r²SCAN single point with Bader charges (14 atoms, 384 k-points, spin-polarised): 46 s on 16 vCPUs (AMD EPYC)."]}}